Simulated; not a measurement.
{"formula": "SrFe2(P2O7)2", "space_group": "P-1", "property": "lattice thermal conductivity", "of": {"temperature_K": 300}, "method": {"name": "the phonons' Boltzmann equation with three-phonon, four-phonon and isotope scattering but none by spins, and wave-like tunnelling between branches, on forces from r²SCAN+U", "program": "The DFT code, phono3py 4.13 and FourPhonon 1.3, with our own scripts for the force constants", "known_error": "In our test of r²SCAN near 300 K on 44 crystals that are bonded in three dimensions, it lay typically 13% above single crystals' measured values and 50% above polycrystals', and one in ten was off by a factor of 2. None of those was a metal or a magnet, or held hydrogen."}, "notes": ["The conductivity is a mean over directions, for the perfect lattice as it is at 0 K, whether or not that survives to this temperature.", "The force constants were fitted to the forces in 142 randomly displaced supercells, with Born charges found by perturbation theory with PBEsol+U, on the crystal as relaxed in that, with a U of 3.5 eV on Fe.", "The forces are those of the ferrimagnetic state that was calculated, at 0 K. Heat that the spins carry is left out, and so is their scattering of phonons. That scattering would lower the lattice's part, above all where the spins are disordered. In our test at 300 K, MnF₂, MnO and MnTe, and NiO and Fe₂O₃ with a U, came out at 0.7 to 1.4 times their measured conductivities, but Cr₂O₃ at 3.4 times.", "The strongest bonds set the cubic forces' share, which says little of a loosely held atom.", "The carriers' medians are weighted by the heat that each mode carries, and that of the free path needn't be the product of the other two. These medians follow whichever modes still carry the heat, so more scattering can raise them.", "Branches are counted from the lowest at each wavevector.", "The phonons' mesh has 315 wavevectors, and a listed mode's share of the heat is that of all its equivalent wavevectors together. The modes nearest Γ also stand for the longer waves that the mesh misses, so their shares, and those of the lowest frequencies, depend on the mesh.", "Tunnelling between branches is in the conductivity, and is left out of the shares of the heat and of the medians.", "The grains' walls are taken to scatter every phonon. The values by axis within one grain have the bulk crystal's tunnelling.", "The heat capacity and the diffusivity too are the vibrations' alone.", "Wavevectors q are in the reciprocal axes of the conventional cell.", "The remaining notes are on the crystal's structure and ground state.", "In our tests on oxides, the gap in r²SCAN with a U missed measured ones by 0.5 eV on average, and was about as often too wide as too narrow.", "r²SCAN+U can choose the wrong magnetic order, or give one to a crystal that really has none."], "structure": {"cell": {"a": 4.815, "b": 7.146, "c": 7.849, "alpha": 89.91, "beta": 87.62, "gamma": 72.87}, "sites": [["Sr", "1a", 0, 0, 0], ["Fe", "1b", 0, 0, 0.5], ["Fe", "1e", 0.5, 0.5, 0], ["P", "2i", 0.036, 0.3796, 0.2448], ["P", "2i", 0.3814, 0.2306, 0.7013], ["O", "2i", 0.0896, 0.1936, 0.3449], ["O", "2i", 0.112, 0.6474, 0.9198], ["O", "2i", 0.1793, 0.1005, 0.7078], ["O", "2i", 0.1899, 0.447, 0.6508], ["O", "2i", 0.3125, 0.4336, 0.2084], ["O", "2i", 0.3819, 0.8205, 0.4355], ["O", "2i", 0.4912, 0.2401, 0.8823]], "relaxed_in": "r²SCAN+U (U = 2.5 eV on Fe)", "starting_structure": "a measured one from the Crystallography Open Database"}, "values": {"conductivity_W_per_m_K": 2.6, "conductivity_by_axis_W_per_m_K": {"a": 2.7, "b": 3.1, "c": 2.1}, "principal_conductivities_W_per_m_K": [2.0, 2.8, 3.1], "isotopically_pure_conductivity_W_per_m_K": 2.6, "conductivity_in_100_nm_grains_W_per_m_K": 2.2, "conductivity_by_axis_within_one_100_nm_grain_W_per_m_K": {"a": 2.3, "b": 2.5, "c": 1.8}, "frequency_below_which_heat_is_carried_in_100_nm_grains_cm-1": {"50%": 95, "90%": 288}, "percent_of_heat_by_the_lowest_three_branches_in_100_nm_grains": 41, "lattice_thermal_diffusivity_mm2_per_s": 1.2, "isochoric_heat_capacity_MJ_per_m3_K": 2.19, "heat_carriers": {"median_free_path_nm": 8.2, "median_speed_km_per_s": 2.8, "median_lifetime_ps": 3.0, "percent_of_heat_capacity_that_carries_half_the_heat": 1.4}, "frequency_below_which_heat_is_carried_cm-1": {"50%": 78, "90%": 253}, "percent_of_heat_by_frequency_cm-1": {"0 to 50": 34, "50 to 100": 28, "100 to 150": 14, "150 to 200": 10, "200 to 250": 4, "250 to 300": 3, "300 to 350": 2, "350 to 400": 1, "over 400": 4}, "percent_of_heat_by_branch": {"1": 18, "2": 17, "3": 16, "4": 9, "5": 6, "6": 4, "7 to 63": 30}, "modes_that_carry_the_most_heat": [{"branch": 1, "at": "q = (1/9, 1/7, 0)", "equivalent_wavevectors": 2, "frequency_cm-1": 32, "speed_km_per_s": 4.0, "lifetime_ps": 38, "percent_of_heat": 5.0}, {"branch": 3, "at": "q = (0, 1/7, 0)", "equivalent_wavevectors": 2, "frequency_cm-1": 50, "speed_km_per_s": 6.7, "lifetime_ps": 10, "percent_of_heat": 3.1}, {"branch": 3, "at": "q = (1/9, 0, 0)", "equivalent_wavevectors": 2, "frequency_cm-1": 47, "speed_km_per_s": 5.0, "lifetime_ps": 11, "percent_of_heat": 2.4}, {"branch": 2, "at": "q = (1/9, 0, 0)", "equivalent_wavevectors": 2, "frequency_cm-1": 30, "speed_km_per_s": 3.9, "lifetime_ps": 17, "percent_of_heat": 2.1}, {"branch": 2, "at": "q = (0, 1/7, 0)", "equivalent_wavevectors": 2, "frequency_cm-1": 28, "speed_km_per_s": 4.1, "lifetime_ps": 18, "percent_of_heat": 2.1}, {"branch": 3, "at": "q = (0, 0, 1/5)", "equivalent_wavevectors": 2, "frequency_cm-1": 45, "speed_km_per_s": 4.5, "lifetime_ps": 11, "percent_of_heat": 2.0}, {"branch": 2, "at": "q = (0, 0, 1/5)", "equivalent_wavevectors": 2, "frequency_cm-1": 35, "speed_km_per_s": 4.3, "lifetime_ps": 11, "percent_of_heat": 1.9}, {"branch": 1, "at": "q = (0, 1/7, 1/5)", "equivalent_wavevectors": 2, "frequency_cm-1": 37, "speed_km_per_s": 4.2, "lifetime_ps": 14, "percent_of_heat": 1.8}], "heat_capacity_weighted_anharmonic_linewidth_percent_of_frequency": 2.3, "cubic_forces_at_classical_thermal_displacements_percent_of_harmonic": 13, "four_phonon_percent_of_heat_carrying_phonons_scattering": 14, "tunnelling_percent_of_conductivity": 15}, "ground_state": {"method": "r²SCAN+U", "program": "dft", "energy_above_hull_meV_per_atom": 0, "magnetic_order": "ferrimagnetic"}, "notes_on_the_results": {"notes": ["The direction of the lowest principal value lies 19° from c.", "The conductivity would be 17% higher without four-phonon scattering, and 1% lower in the relaxation-time approximation.", "Our own correction for the longest sound waves, which phono3py's mesh samples poorly, gives 12% of the conductivity.", "Tunnelling isn't calculated again for the mean values without four-phonon scattering, with one isotope of each element and in grains, but is held at 0.39 W/(m K).", "By the fitted force constants, the lowest optical mode at Γ is 54 cm⁻¹, moving the atoms mostly along a, with 81% of its kinetic energy on Sr; and the lowest mode of the waves that double the cell, at q = (0, 1/2, 0), is 46 cm⁻¹, moving the atoms mostly along a, with 89% of its kinetic energy on Sr.", "A separate calculation of its harmonic spectrum, by frozen waves, found no imaginary mode at its own wavevectors.", "The remaining notes are on the crystal's structure and ground state.", "Its opposed Fe moments are equal, as in an antiferromagnet, and it counts as ferrimagnetic only because no symmetry relates their sites."]}, "run_times": {"this_property": ["Drawing of randomly displaced supercells: 4 s on 4 vCPUs (AMD EPYC).", "r²SCAN+U single point, 146 runs (spin-polarised): from 9 s (63 atoms, 4 k-points) to 76 s (105 atoms, 2×2×2 k-mesh) on 16 vCPUs, summing to 61 min.", "PBEsol+U single point (21 atoms, 45 k-points, spin-polarised): 18 s on 4 vCPUs (AMD EPYC).", "PBEsol+U single point (21 atoms, 160 k-points, spin-polarised): 17 s on 16 vCPUs (AMD EPYC).", "PBEsol+U relaxation (21 atoms, 45 k-points, spin-polarised, 7 steps): 16 s on 16 vCPUs (AMD EPYC).", "PBEsol+U single point with band energies, 2 runs (21 atoms, 160 k-points, spin-polarised): 22 s (bands at 52 k-points) and 26 s (bands at 155 k-points) on 16 vCPUs (AMD EPYC).", "PBEsol+U DFPT permittivity and Born charges with their ground state (21 atoms, 60 k-points, 240-point k-mesh for the field's response in a reduced basis, spin-polarised): 6.3 min on 16 vCPUs (AMD EPYC).", "phono3py and FourPhonon, phonon Boltzmann transport with three-phonon scattering and randomly sampled four-phonon processes, after a fit of force constants to given forces (21 atoms, 315 three-phonon q-points): 14 min on 16 vCPUs (Intel Xeon).", "Together these used 22 vCPU-hours."]}}